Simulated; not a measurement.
{"formula": "Tl3(SeO4)2", "space_group": "R-3m", "property": "optical response and colour of a metal", "method": {"name": "r²SCAN+rVV10", "program": "dft", "known_error": "In our tests on 21 metals, its reflectance near 633 nm missed the measured one by 4 percentage points in the median, but by 19 to 28 in copper, TiN and AuAl₂, and in an earlier test by 38 in VN."}, "notes": ["The spectrum is that of independent particles, without local fields or spin–orbit coupling. The free electrons' damping isn't calculated, but taken as 0.1 eV. The transitions between bands are smeared by 0.1 eV, and their lifetimes, which would smooth peaks and dips, are left out.", "A reflectance is a flat surface's at normal incidence, and the colour is that of its mirror reflection in daylight. They and ε are means over polarisations. The film is free-standing and has that mean ε, and the sunlight is AM1.5G. The sphere is far smaller than the wavelength, and a value for a range is a mean over photon energy.", "Local fields would change ε most for light polarised perpendicular to its layers.", "The lowest plasmon is taken as the first energy at which ε₁ rises through zero with an ε₂ under 2, or under 5 if that zero is sharp. The strongest peak of energy loss can lie far higher."], "structure": {"cell": {"a": 5.726, "c": 21.71}, "sites": [["Tl", "3a", 0, 0, 0], ["Tl", "6c", 0, 0, 0.1993], ["Se", "6c", 0, 0, 0.393], ["O", "6c", 0, 0, 0.3179], ["O", "18h", 0.1573, 0.8427, 0.5807]], "relaxed_in": "r²SCAN+rVV10", "starting_structure": "a calculated one from the Alexandria database"}, "values": {"unscreened_plasma_energy_of_free_electrons_eV": 1.53, "least_unscreened_plasma_energy_over_polarisations_eV": 0.25, "polarisation_of_plasmon_and_onset": "across c", "lowest_plasmon_eV": 0.88, "interband_onset_eV": 2.21, "width_of_clear_window_above_plasmon_eV": 1.33, "reflectance_percent": {"450 nm": 14, "550 nm": 13, "633 nm": 11, "650 nm": 11}, "permittivity_at_633_nm": {"ε1": 4.0, "ε2": 0.45}, "interband_ε2": {"0.5 eV": 0.0, "0.75 eV": 0.0, "1 eV": 0.0, "1.25 eV": 0.0, "1.5 eV": 0.16, "2 eV": 0.35, "3 eV": 0.29, "5 eV": 4.9}, "colour_CIELAB": {"L*": 42, "a*": 0, "b*": -2, "C*": 2}, "sunlight_absorbed_by_an_opaque_piece_percent": 84, "daylight_through_a_10_nm_film_percent": 91, "width_of_hyperbolic_range_eV": 0.52, "absorption_of_a_small_sphere_in_water_um2_per_um3": {"400 to 700 nm": 2.0, "700 to 1350 nm": 1.0}, "mean_interband_ε2_from_800_to_2500_nm": 0.02}, "ground_state": {"method": "r²SCAN+rVV10", "program": "dft", "energy_above_hull_meV_per_atom": 12, "magnetic_order": "none"}, "notes_on_the_results": {"notes": ["The free electrons' plasma energy is 1.53 eV (1.9 across c and 0.2 along c). The plasmon is given for light polarised across c, where the crystal conducts best. With the transitions between bands, the lowest plasmon lies at 0.88 eV, where that polarisation's ε₁ rises through zero and ε₂, with the free electrons' part, is 0.51. By axis, the lowest plasmons are: 0.88 eV across c and none under 8 eV along c.", "Up to 8 eV, the mean ε₂ of the transitions between bands has 5 peaks, of which the lowest in energy and the most prominent are 1.3 at 1.8 eV, 2.4 at 3.8 eV, 5.4 at 4.9 eV and 5.5 at 6.3 eV. For light polarised across c, the ε₂ of the transitions between bands first reaches 1 at 2.21 eV. It stays under 1 from the plasmon up to 2.21 eV, which is a clear window of 1.33 eV.", "Between 0.5 and 5 eV, a small sphere of it in water absorbs with its most prominent peak at 0.66 eV, where its cross-section for each volume is 39 μm² per μm³ and ε is −3.4 + 1.2i for the polarisation that absorbs most. The sphere's plasmon needs ε₁ near −3.5 and a small ε₂.", "From 0.3 eV, the lowest energy that is looked at, to 0.82 eV the crystal is hyperbolic: ε₁ is negative for one polarisation and positive for another, and in both larger in size than ε₂. The loss matters least at 0.51 eV, where ε is −8.4 + 2.5i across c and 5.1 + 0.05i along c. Its upper end is set by the negative ε₁, and just beyond it ε is −0.50 + 0.60i across c."]}, "run_times": {"this_property": ["r²SCAN+rVV10 single point with independent-particle optics (13 atoms, 320 k-points, 122 bands, k·p interpolation between the k-points): 72 s on 4 vCPUs (Intel Xeon)."]}}